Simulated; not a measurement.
{"formula": "ReSi", "space_group": "P2_13", "property": "relaxed structure and ground state", "method": {"name": "PBE", "program": "dft", "in_general": "The crystal is relaxed with density functional theory in a plane-wave PAW code, using PBE, a GGA functional, with spin. DFT starts from a learned potential's guess (PET-MAD or PET-OMat) where that lies near the starting structure, and from the starting structure too where the guess goes far. A few collinear magnetic orders are tried wherever a moment survives, and the relaxation keeps the starting symmetry unless such an order lowers it. All this is at 0 K, for perfectly ordered crystals, without zero-point energy, spin–orbit coupling, a Hubbard U or long-range dispersion forces."}, "values": {"volume_Å3_per_atom": 13.8, "density_g_per_cm3": 12.89, "formation_energy_eV_per_atom": -0.284, "band_gap_eV": 0.0, "magnetic_order": "none"}, "structure": {"cell": {"a": 4.797}, "sites": [["Re", "4a", 0.1156, 0.1156, 0.1156], ["Si", "4a", 0.4055, 0.4055, 0.4055]], "relaxed_in": "PBE", "starting_structure": "a measured one from the Crystallography Open Database", "before_relaxation": {"space_group": "P2_13", "cell": {"a": 4.775}, "sites": [["Re", "4a", 0.11, 0.11, 0.11], ["Si", "4a", 0.41, 0.41, 0.41]]}}, "measured": ["Measured at an unlisted temperature: a = 4.775 Å (McNees and Searcy, Journal of the American Chemical Society 77, 5290, 1955; COD 4124670). The relaxed volume is 1.4% larger. In the measured cell, the relaxed fractional coordinates put every atom within 0.05 Å of its measured place."], "notes_on_the_results": {"notes": ["Relaxed ReSi: space group P2_13, 8 atoms in the primitive cell, 13.80 Å³ per atom, 12.89 g/cm³", "Neighbours: Re has 7 Si (1 at 2.41, 3 at 2.51 and 3 at 2.70 Å) and 6 Re at 2.94 Å. Si has 7 Re (1 at 2.41, 3 at 2.51 and 3 at 2.70 Å). The shortest Si–Si distance is 2.97 Å.", "Formation energy: −0.284 eV per atom, from hcp Re (space group P6_3/mmc) and Si (space group Fd-3m).", "Magnetism: no moments. No lower state came from starting with parallel or opposed spins.", "Band gap (PBE): none, so it is a metal. The density of states at the Fermi level, averaged over about 0.1 eV, is 0.67 per eV per atom."]}, "run_times": {"this_calculation": ["PBE single point, 7 runs (8 atoms): from 3 s (432 k-points, light settings) to 12 s (432 k-points, spin-polarised, light settings) on 4 vCPUs (AMD EPYC), summing to 41 s.", "PBE single point, 4 runs (16 atoms, spin-polarised, light settings): from 5 s (6×6×6 k-mesh) to 35 s (216 k-points) on 16 vCPUs, summing to 79 s.", "PBE relaxation (8 atoms, 432 k-points, 5 steps): 8 s on 4 vCPUs (AMD EPYC).", "PBE single point with band energies (8 atoms, 432 k-points, bands at 121 k-points): 8 s on 4 vCPUs (AMD EPYC).", "Together these used 25 vCPU-minutes."]}}